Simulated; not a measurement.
{"formula": "La4AuSe2S", "space_group": "P2/m", "property": "Mössbauer parameters", "of": {"nucleus": "197Au"}, "method": {"name": "r²SCAN+rVV10", "program": "dft", "known_error": "Those of linear gold(I) were 11 to 38% too small, and those of square-planar gold(III) up to 1.9 mm/s off, most of all where the measured one is near zero."}, "notes": ["Spin–orbit coupling is left out, which can move the gradients at and beside Au. In our tests it moved some heavy elements' by next to nothing, and Bi's in Bi₂Se₃ by over half.", "The line was fitted to shifts from −1.47 to +2.45 mm/s, so one outside that range may be further off."], "structure": {"cell": {"a": 7.467, "b": 4.234, "c": 7.504, "beta": 109.48}, "sites": [["La", "2m", 0.2604, 0, 0.756], ["La", "2n", 0.251, 0.5, 0.2447], ["Au", "1a", 0, 0, 0], ["Se", "1f", 0, 0.5, 0.5], ["Se", "1g", 0.5, 0, 0.5], ["S", "1e", 0.5, 0.5, 0]], "relaxed_in": "r²SCAN+rVV10", "starting_structure": "a calculated one from the Alexandria database"}, "values": {"sites": {"Au": {"isomer_shift_mm_per_s": null, "quadrupole_splitting_mm_per_s": -2.69, "Vzz_1e21_V_per_m2": -23.4, "asymmetry": 0.72, "Vzz_axis": "towards a neighbouring La"}}}, "ground_state": {"method": "r²SCAN+rVV10", "program": "dft", "energy_above_hull_meV_per_atom": 46, "magnetic_order": "none"}, "notes_on_the_results": {"notes": ["The parameters are for atoms at rest. Velocities are for the γ ray of 77.3 keV. The splitting has the sign of eQVzz, for the ground level's tabulated quadrupole moment Q of +547 mb (Stone, IAEA, INDC(NDS)-0833, 2021).", "At Au the isomer shift comes out as +8.97 mm/s.", "By Löwdin's projections in the DFT code, Au's d orbitals hold 9.53 electrons, and dxy + dx²−y² − (dxz + dyz)/2 − dz² is −0.01, with z along the axis of Vzz. These counts move charge from anions to cations, so they compare only between sites with like neighbours, and to about 0.03 electron. A positive imbalance makes Vzz more positive, but uneven p orbitals, which aren't counted, often outweigh it.", "The isomer shift is against a source in Pt, from the density at the nucleus by a straight line that is fitted to the measured shifts of 12 sites. It misses those by nearly a fifth of their range, so the shift isn't given as a value."]}, "run_times": {"this_property": ["r²SCAN+rVV10 single point with electric field gradients (8 atoms, 1,760 k-points): 34 s on 16 vCPUs (Intel Xeon).", "r²SCAN+rVV10 single point with electric field gradients on a coarser k-mesh as a check (8 atoms, 864 k-points): 66 s on 4 vCPUs (Intel Xeon).", "r²SCAN+rVV10 single point (8 atoms, 384 k-points): 19 s on 16 vCPUs (AMD EPYC).", "Together these used 19 vCPU-minutes."]}}